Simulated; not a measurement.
{"formula": "CaCuO2", "space_group": "P4/mmm", "property": "magnetic ordering temperature, exchange couplings and magnons", "method": {"name": "r²SCAN linear response, with a classical Monte Carlo", "program": "The DFT code and UppASD 6.0.2"}, "notes": ["The spins are turned slightly, with all the electrons free to relax, and the energy is mapped on E = −Σ J e·e over pairs of unit vectors, so a positive J favours parallel spins.", "The response leaves out the U with which the crystal was relaxed.", "The Curie–Weiss temperature is much rougher than an ordering temperature, and can have the wrong sign where couplings compete.", "A coupling's neighbours are the number of such pairs that an atom of its first site has, on average.", "With the same couplings, quantum spins S would have mean-field and Curie–Weiss temperatures (S + 1)/S times as large as these classical ones.", "The remaining notes are on the crystal's structure and ground state.", "In our tests on ten oxides and oxychlorides of divalent Cu, the gap in r²SCAN with a U missed measured ones by 0.4 eV on average, and was from 1.0 too narrow to 0.4 too wide.", "r²SCAN+U can choose the wrong magnetic order, or give one to a crystal that really has none."], "caution": "Some of these results are doubtful; see the notes after them.", "structure": {"cell": {"a": 3.848, "c": 3.155}, "sites": [["Ca", "1a", 0, 0, 0], ["Cu", "1d", 0.5, 0.5, 0.5], ["O", "2e", 0, 0.5, 0.5]], "relaxed_in": "r²SCAN+U (U = 3 eV on Cu)", "starting_structure": "a guess, made by putting other elements into another crystal's structure, and relaxing or resizing it with learned potentials"}, "values": {"neel_temperature_K": 257, "mean_field_temperature_K": 405, "curie_weiss_temperature_K": -350, "model_keeps_the_order": true, "magnon_bandwidth_meV": 557, "fastest_magnon_speed_km_per_s": 160, "slowest_magnon_speed_km_per_s": 37, "mean_spins_with_what_they_induce_μB": {"Cu": 0.58}, "chief_couplings": [{"pair": "Cu–Cu", "distance_Å": 3.16, "neighbours": 2, "spins": "opposed", "J_meV": -1.1}, {"pair": "Cu–Cu", "distance_Å": 3.85, "neighbours": 4, "spins": "opposed", "J_meV": -20.5}, {"pair": "Cu–Cu", "distance_Å": 4.98, "neighbours": 8, "spins": "parallel", "J_meV": 0.21}, {"pair": "Cu–Cu", "distance_Å": 5.44, "neighbours": 4, "spins": "parallel", "J_meV": 8.1}, {"pair": "Cu–Cu", "distance_Å": 7.7, "neighbours": 4, "spins": "parallel", "J_meV": -8.5}, {"pair": "Cu–Cu", "distance_Å": 8.6, "neighbours": 8, "spins": "opposed", "J_meV": -1.7}, {"pair": "Cu–Cu", "distance_Å": 10.88, "neighbours": 4, "spins": "parallel", "J_meV": 4.1}]}, "measured": ["The measured magnetic order is antiferromagnetic (quoted by Martinelli et al., arXiv:2110.06666, 2021).", "A real order can be non-collinear, or repeat over a longer distance than any of the few arrangements that are calculated."], "ground_state": {"method": "r²SCAN+U", "program": "dft", "energy_above_hull_meV_per_atom": 13, "magnetic_order": "antiferromagnetic"}, "notes_on_the_results": {"notes": ["In this calculation it is an insulator, with a gap of 0.30 eV. That is judged on a k-mesh, between whose points so narrow a gap may close.", "All of one atom's couplings add up to: Cu +105 meV. In such a sum each counts as positive where it favours this order. The model fades them out between 7 and 14 Å, and each sum is of the faded ones, though the chief couplings are given whole. In the model, parallel spins lie 98 meV per spin above this order, with the structure held.", "In the model this order is stable against every small turn, so no spiral, canting or other order lies lower.", "The magnons are from linear spin-wave theory without anisotropy. The highest magnons lie above this calculation's gap of about 0.30 eV, though the theory assumes that they lie far below the electrons' own excitations. So their bandwidth may be far too high.", "The response is on a k-mesh of 216 points, with a smearing of 0.05 eV.", "On Cu, r²SCAN's magnons are probably too high, as Sr₂CuO₂Cl₂'s are by nearly half.", "The remaining notes are on the crystal's structure and ground state.", "The crystal's relaxation began in space group Cmme with 8 atoms in the primitive cell, and ended within 0.03 Å of the higher symmetry of space group P4/mmm."]}, "run_times": {"this_property": ["r²SCAN single point (16 atoms, 96 k-points, spin-polarised, light settings): 91 s on 4 vCPUs (AMD EPYC).", "r²SCAN single point with exchange couplings (16 atoms, 6×6×6 k-mesh, spin-polarised): 11 min on 16 vCPUs (Intel Xeon).", "UppASD, classical Heisenberg Monte Carlo temperature scan with the model's ground state and spin waves (4 spins and 504 couplings per cell, supercells of some thousands of spins): 3.2 min on 2 vCPUs (AMD EPYC).", "Together these used 3.1 vCPU-hours."]}}